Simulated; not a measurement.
{"formula": "SnS2", "space_group": "R-3m", "property": "band gap", "method": {"name": "HSE06, without phonons or spin–orbit coupling, but for the values that name the coupling", "program": "dft", "known_error": "In our tests on 150 semiconductors to which it gave 1 to 4 eV, HSE06 missed the measured gap by 0.3 eV on average, and was up to about 1 eV too narrow in ionic ones."}, "notes": ["HSE06's band edges were sought on its k-mesh, at points where the ground state's bands lie at or near their edges, and where its own levels pointed to a narrower gap. So a place that symmetry doesn't fix is usually taken from those bands, and is only rough.", "The change that spin–orbit coupling makes to the gap is from HSE06 made self-consistent with it.", "Coordinates of k are in the reciprocal axes of the conventional cell.", "The remaining notes are on the crystal's structure and ground state.", "A crystal with this formula and space group has been made, but this one began from another, predicted structure, and needn't have the same arrangement of atoms."], "values": {"band_gap_eV": 2.31, "gap_type": "indirect", "valence_top_at": "near k = (0, 0.14, 0.5)", "conduction_bottom_at": "zone-boundary point k = (0.5, 0, 0.5)", "least_direct_gap_eV": 2.63, "least_direct_gap_at": "zone-boundary point k = (0.5, 0, 0.5)", "band_gap_with_spin_orbit_eV": 2.31, "least_direct_gap_with_spin_orbit_eV": 2.62}, "measured": ["Measured on SnS2 (P-3m1): band gap 2.22 eV (single crystal, n-type, grown by chlorine vapor transport).", "Measured on SnS2 (P-3m1): band gap 2.2 eV (n-type).", "Measured on SnS2 (2H polytype, hexagonal layered, P-3m1): band gap 2.25 eV (single crystal, 300 K, FTIR optical absorption).", "Measured on SnS2 (P-3m1): smallest direct gap 2.88 eV (optical measurement).", "Measured on SnS2 (CdI2 type, P-3m1): smallest direct gap 2.88 eV (single crystal, forbidden direct transitions, optical absorption).", "Measured on SnS2 (CdI2 type (C6), P-3m1): smallest direct gap 2.88 eV (direct transition, optical absorption)."], "structure": {"cell": {"a": 3.651, "c": 20.068}, "sites": [["Sn", "3a", 0, 0, 0], ["S", "6c", 0, 0, 0.4065]], "relaxed_in": "r²SCAN+rVV10", "starting_structure": "a calculated one from the Open Quantum Materials Database"}, "ground_state": {"method": "r²SCAN+rVV10", "program": "dft", "energy_above_hull_meV_per_atom": 26, "band_gap_eV": 1.77, "band_gap_with_spin_orbit_eV": 1.78, "magnetic_order": "none"}, "notes_on_the_results": {"notes": ["The remaining notes are on the crystal's structure and ground state.", "The crystal lies 26 meV per atom above another structure of this formula, a measured one (COD 7038079) in space group P-3m1."]}, "run_times": {"this_property": ["HSE06 single point with band energies, 2 runs (3 atoms): 6 s (49 k-points, bands at 3 k-points) and 9 s (196 k-points, bands at 5 k-points) on 16 vCPUs (AMD EPYC).", "HSE06+SOC single point with band energies (3 atoms, 49 k-points, bands at 3 k-points): 15 s on 16 vCPUs (AMD EPYC).", "Together these used 8.0 vCPU-minutes."]}}